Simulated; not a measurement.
{"step": "Rh(CH2CHCH2)(CO)2* → Rh(CH2CCH2)(CO)2* + H*", "face": "MnP-type RhSi(011)", "about": "Part of a network of reactions for the thermal atomic layer deposition of RhSi on itself. The slab was cut from the crystal at rev-vdW-DF2's lattice (a = 5.570, b = 3.107, c = 6.393 Å), and is 7.0 Å thick, with its lowest 50% of atoms held and Si outermost. In rev-vdW-DF2 it had the lowest surface energy of 38 endings of 9 low-index faces that aren't polar, each in its smallest cell, at chemical potentials midway between those of the film's equilibria with its two neighbouring solids. In rev-vdW-DF2's tests of this slab with Cl, CO and an adatom, a finer k-mesh than the energies' moved an energy of adsorption by up to 0.02 eV (1.2%), and more held layers by 0.05 eV (3.8%), where the percentages are of those energies' mean size. The film is taken to be this form of the crystal, though it may grow in another, or be amorphous.", "method": "Plane-wave PAW DFT in our DFT code. rev-vdW-DF2 made the structures and vibrations, from starts that learned potentials proposed, and r²SCAN+rVV10, optB88-vdW and RPBE are single points on those structures. optB88-vdW is close kin to rev-vdW-DF2, so their agreement shows little, and RPBE has no dispersion, so it binds large fragments too weakly. A star marks what is adsorbed. Each fragment is alone in its cell on a clean face, where a film that grows is crowded and rough. Energies are electronic, with no zero-point energy unless they say so. The slab is Rh48Si48, with its lowest 48 atoms held, in a cell of 1.58 nm² by 25 Å, with a dipole correction. Its k-mesh is 2×2 shifted for structures and 2×2 shifted for energies, which are extrapolated from a Gaussian smearing of 0.2 eV. Each energy had a search for lower electronic states. rev-vdW-DF2's also tested for a magnet, and the other methods have spin only where it found one. Wavenumbers are with the slab held still, so by the reduced mass the stretch of a bond to one of its atoms is too low, by up to about half where that atom is much the lighter. Reactants and products are each at their lowest found, and apart, from runs that aren't among those timed here. For a metal complex that any cycle doses, a whole silane, H2, O2, O3 and N2O, that is only among the forms in which it lands from the gas. Free molecules and solids were relaxed in rev-vdW-DF2 too, in cells and meshes of their own, and each method has one cutoff for them and the slab. Atoms count as bonded within 1.22 times the sum of their covalent radii plus 0.1 Å, and hollows of different stacking aren't told apart.", "search": "The learned potential PET-MAD began 18 scans and 40 guesses with the bonds half made, and refined the lowest, which it also tried at 24 other places. Another learned potential climbed from 32 copies of the lowest tops. DFT tried 3 of the lowest paths, and a lower one may exist. Moves between sites and conformers are taken to be faster than the step. One calculator jumped between all these structures, which is the likely cause of any warning on its trajectory's energy.", "known_errors": ["Against 15 barriers of small molecules on Ru, Rh, Ir and NiAl, derived from measurements (three are those of functionals that match molecular beams, one of them RPBE), the mean absolute error was 0.41 eV (46% of the mean size) in rev-vdW-DF2, 0.50 (55%) in r²SCAN+rVV10, 0.35 (39%) in optB88-vdW and 0.16 (18%) in RPBE. On average rev-vdW-DF2 put the 7 from the gas 0.56 eV (77%) too low, the 5 splittings on the surface 0.29 eV (31%) too low and the 3 recombinations 0.28 eV (22%) too high. In rev-vdW-DF2, 29 differences between them of over 0.2 eV (0.87 on average) were 58% off, and 86% had the right sign. So rev-vdW-DF2 missed our pass mark (0.2 eV and 25%, with differences under 50% off and 85% right in sign). RPBE met it. Trends between faces are barely tested. No measured case had a halogen, a precursor or a large ligand, or was on Mo or a silicide.", "In all 26 whole reactions that were checked against tabulated enthalpies (of metal halides, carbonyls and RuO₄), all four methods put the way from the gaseous precursor to the film too far uphill, by a mean 1.6 to 1.9 eV a molecule (47% to 57% of the mean size). Their spread doesn't show this error, and how it's shared among the steps is unknown.", "A random 162 steps were searched again on PET-MAD alone, about three times as hard and from another seed. In rev-vdW-DF2 its top was over 0.1 eV lower (about 14% of a typical barrier) in 24, and that much higher in 11. Only 10 of the lower ones were converged saddles that lead to the products, and those were at most 0.5 eV lower.", "As a test of the program alone, VASP made r²SCAN+rVV10 single points on the same structures for 1099 steps of smaller fragments without spin. Its barriers differed from our DFT code's by a mean 0.004 eV (0.6% of their mean size), and by at most 0.03."], "outcome": "The top is a saddle that was converged on DFT's forces, with a negative curvature along its mode. DFT relaxations from its two sides gave the structures before and after it. Those could stop at 0.05 eV/Å, so either may be a shelf and no true minimum.", "top_above_the_reactants_eV": {"rev-vdW-DF2": 1.81, "r²SCAN+rVV10": 1.97, "optB88-vdW": 1.81, "RPBE": 1.72, "range": "0.25 eV, 14% of their mean size (0.16 eV without RPBE)"}, "top_above_the_free_molecule_eV": {"rev-vdW-DF2": -1.02, "r²SCAN+rVV10": -1.18, "optB88-vdW": -0.92, "RPBE": 0.68, "range": "1.86 eV, 196% of their mean size (0.26 eV without RPBE)", "signs": "differ, but only by RPBE's"}, "reaction_energy_eV": {"rev-vdW-DF2": -0.11, "r²SCAN+rVV10": -0.19, "optB88-vdW": -0.09, "RPBE": -0.14, "range": "0.10 eV, 75% of their mean size (0.10 eV without RPBE)", "signs": "agree"}, "rates": {"about": "By transition-state theory, at kT/h over the highest in free energy of the top and the two sides, with no tunnelling, diffusion or count of equivalent paths. Where two fragments meet, a constant is per site, and is to be multiplied by both coverages. The adsorbate's atoms vibrate harmonically on a rigid slab, with imaginary modes and those under 50 cm⁻¹ raised to that, which understates the entropy of what is loosely bound.", "°C": [200, 300, 400], "forward": {"rev-vdW-DF2_zero_point_change_to_the_top_eV": -0.18, "rev-vdW-DF2_prefactor_over_the_top_at_300_°C_per_s": "2.8e+13", "log10_rate_constant_per_s": {"rev-vdW-DF2": [-3.9, -0.8, 1.4], "r²SCAN+rVV10": [-5.7, -2.3, 0.2], "optB88-vdW": [-4.0, -0.9, 1.3], "RPBE": [-3.0, 0.0, 2.1], "range": [2.7, 2.3, 1.9], "range_without_RPBE": [1.8, 1.5, 1.2]}}, "backward": {"rev-vdW-DF2_zero_point_change_to_the_top_eV": -0.05, "rev-vdW-DF2_prefactor_over_the_top_at_300_°C_per_s": "3.7e+13", "log10_rate_constant_per_s": {"rev-vdW-DF2": [-6.4, -2.8, -0.3], "r²SCAN+rVV10": [-8.9, -4.9, -2.1], "optB88-vdW": [-6.2, -2.7, -0.2], "RPBE": [-5.7, -2.3, 0.1], "range": [3.2, 2.6, 2.2], "range_without_RPBE": [2.7, 2.2, 1.9]}}, "from_the_gas": {"about": "Of an ideal gas that is trapped at every collision, and then either leaves or takes this step, on 15 sites a nm².", "collisions_per_site_and_s_at_10_Pa": [5700.0, 5200.0, 4800.0], "log10_chance_per_collision": {"rev-vdW-DF2": [0.0, 0.0, 0.0], "r²SCAN+rVV10": [0.0, 0.0, 0.0], "optB88-vdW": [0.0, 0.0, 0.0], "RPBE": [-12.2, -11.0, -10.1], "range": [12.2, 11.0, 10.1], "range_without_RPBE": [0.0, 0.0, 0.0]}}}, "in_rev-vdW-DF2": {"apart": {"Rh(CH2CHCH2)(CO)2*": "Rh to 4 Rh and 2 Si; C to 1 Si; C to 1 Rh (×2)", "Rh(CH2CCH2)(CO)2*": "Rh to 4 Rh and 2 Si; C to 1 Si (×2); C to 1 Rh (×2)", "H*": "H to 1 Si"}, "along_the_path": {"before": {"eV_against_the_top_on_the_structures_mesh": -1.81, "parting_C5–H6_Å": 1.09, "bonded": "Rh to 4 Rh and 2 Si; C to 1 Si; C to 1 Rh (×2)"}, "top": {"eV_against_the_top_on_the_structures_mesh": 0.0, "parting_C5–H6_Å": 1.72, "bonded": "Rh to 4 Rh and 2 Si; C to 1 Si; C to 1 Rh (×2)"}, "after": {"eV_against_the_top_on_the_structures_mesh": -0.25, "parting_C5–H6_Å": 2.4, "bonded": "Rh to 4 Rh and 2 Si; C to 1 Si; H to 1 Rh; C to 1 Rh (×2)"}}, "at_the_top": {"bonds_to_the_slab_Å": {"Rh1–Si(s)": [2.46, 2.48], "Rh1–Rh(s)": [2.71, 2.79, 2.84, 2.84], "C2–Si(s)": [1.92], "C10–Rh(s)": [2.09], "C12–Rh(s)": [2.16]}, "own_bonds_Å": {"Rh1–C5": 2.17, "C2–C5": 1.49, "Rh1–H6": 1.63, "C5–C7": 1.33, "Rh1–C10": 2.03, "C10–O11": 1.18, "Rh1–C12": 2.01, "C12–O13": 1.17}, "bader_charge_e": -1.19, "bader_charges_e": {"Rh1": 0.04, "C2": -0.61, "C5": -0.18, "C7": -0.03, "C10": 0.84, "O11": -1.11, "C12": 0.83, "O13": -1.1}, "work_function_eV": {"clean": 4.84, "with_it": 5.03}, "d_band_centre_of_the_bonded_atoms_when_clean_eV": -2.06, "largest_move_of_a_slab_atom_Å": 0.68, "wavenumbers_cm-1": "790i 50 54 67 121 126 132 150 173 209 229 307 335 368 391 404 412 424 451 485 586 630 686 815 880 905 1029 1049 1096 1354 1387 1595 1794 1818 1849 2908 2968 3014 3121", "structure_Å": "Rh1 0.00 0.00 1.02; C2 1.96 -1.70 2.43; H3 2.95 -1.76 2.91; H4 1.41 -2.63 2.63; C5 1.14 -0.50 2.79; H6 1.43 0.61 1.51; C7 1.14 0.16 3.95; H8 1.71 -0.23 4.80; H9 0.57 1.07 4.12; C10 -0.41 1.91 1.57; O11 -0.39 2.60 2.52; C12 -1.67 -0.92 1.65; O13 -2.20 -1.45 2.55; Si(s) -0.15 -0.08 -1.45; Rh(s) -2.41 -0.41 -0.32; Rh(s) 1.92 1.09 -0.77; Rh(s) -0.80 2.12 -0.47; Rh(s) -0.38 -2.35 -0.53; Si(s) 1.86 -1.52 0.52"}}, "run_times": ["a search for a fragment's poses with the learned potential PET-MAD (109 atoms): 1,769 s on 16 vCPUs (AMD EPYC).", "a search for a step's saddles with the learned potential PET-MAD (109 atoms): 1,279 s on 16 vCPUs (AMD EPYC).", "rev-vdW-DF2 search for a saddle and its ends in our DFT code, with the learned potential PET-MAD choosing the steps (109 atoms): 1,289 s on 16 vCPUs (AMD EPYC).", "rev-vdW-DF2 relaxation of a slab in our DFT code (96 atoms): 34 s on 16 vCPUs (AMD EPYC).", "rev-vdW-DF2 single point on a slab in our DFT code, with a search for lower electronic states, 3 runs (96 to 109 atoms): 30 to 294 s each on 16 vCPUs (AMD EPYC).", "r²SCAN+rVV10 single point on a slab in our DFT code, with a search for lower electronic states, 2 runs (96 to 109 atoms): 138 to 157 s each on 16 vCPUs (AMD EPYC).", "optB88-vdW single point on a slab in our DFT code, with a search for lower electronic states, 2 runs (96 to 109 atoms): 26 to 47 s each on 16 vCPUs (AMD EPYC).", "RPBE single point on a slab in our DFT code, with a search for lower electronic states, 2 runs (96 to 109 atoms): 19 to 171 s each on 16 vCPUs (AMD EPYC, Intel Xeon).", "searches for saddles and their ends with a learned potential, and not DFT (109 atoms): 26 s on one shared H100.", "rev-vdW-DF2 force constants of an adsorbate by finite differences in our DFT code, 3 runs (109 atoms): 688 to 1,160 s each on 16 vCPUs (AMD EPYC, Intel Xeon)."]}